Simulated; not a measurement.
{"formula": "Tl3I2Br", "space_group": "Immm", "property": "Bader charges", "method": {"name": "r²SCAN+rVV10, with Bader's analysis of the density", "program": "our DFT code", "known_error": "In our tests on over 100 crystals, our DFT code's and VASP's mean charges of an element differed by 0.01 e in the median, and by about 0.3 e at most, in perchlorates, where our DFT code's match a calculation with all the electrons."}, "notes": ["A Bader charge is not an oxidation state: in a salt it's usually smaller, and in an alloy it also counts how the atoms share the space.", "Our own script averages the atoms' charges, and gives any maximum of the density on a bond between two like atoms of a non-metal or metalloid to those atoms.", "The values leave out spin–orbit coupling.", "The remaining notes are on the crystal's structure and ground state.", "Without spin–orbit coupling, the gap in r²SCAN+rVV10 of a halide of Tl or Pb is typically about 10% too narrow.", "With spin–orbit coupling a gap in r²SCAN+rVV10 is usually too narrow, so it needn't be nearer the real one than the gap without."], "structure": {"cell": {"a": 4.849, "b": 6.85, "c": 14.432}, "sites": [["Tl", "2a", 0, 0, 0], ["Tl", "4i", 0, 0, 0.3456], ["I", "4j", 0.5, 0, 0.172], ["Br", "2d", 0.5, 0, 0.5]], "relaxed_in": "r²SCAN+rVV10", "starting_structure": "a calculated one from the Alexandria database"}, "values": {"mean_charges_e": {"Tl": 0.62, "I": -0.59, "Br": -0.68}, "mean_basin_volumes_Å3": {"Tl": 33.5, "I": 49.6, "Br": 40.0}}, "ground_state": {"method": "r²SCAN+rVV10", "program": "our DFT code", "energy_above_hull_meV_per_atom": 30, "magnetic_order": "none"}, "run_times": {"this_property": ["Our DFT code, r²SCAN+rVV10 single point with Bader charges (6 atoms, 160 k-points): 35 s on 4 vCPUs (Intel Xeon)."]}}